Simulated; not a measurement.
{"formula": "Cs3Au2Br11", "space_group": "P2_1/c", "property": "surface energy and band edges", "of": {"face": "(0 1 0)", "termination": "Br, with Cs at 0.12 Å beneath it as cut"}, "method": {"name": "r²SCAN+rVV10 on a slab, with HSE06 for the band edges that are marked so", "program": "dft", "known_error": "In our tests on ten faces, ionisation energies were on average 0.4 eV off in HSE06 and 0.8 in r²SCAN, and up to 1.1 and 1.7 too low (MgO), and seven faces' affinities 0.3 and 0.4 eV off on average, and up to 0.9 and 1.2; the surface energy is untested."}, "notes": ["The band edges are the crystal's own, and leave out the face's states in the gap.", "The cut breaks 14.4 Cs–Br (3.59 to 4.35 Å), 1.4 Au–Br (2.46 Å) and 1.4 Br–Br (2.56 Å) bonds per nm², for the two new faces together.", "The slab is bare and stoichiometric. A learned potential (PET-OMat) chose its cut and starting positions, from which r²SCAN+rVV10 relaxed it, with its middle held. A reconstruction may have been missed.", "The values leave out spin–orbit coupling.", "The remaining notes are on the crystal's structure and ground state.", "In our tests on compounds of Rh, Ir, Pd, Pt or Au with oxygen or a halogen, the gap in r²SCAN+rVV10 was typically 30 to 50% narrower than HSE06's, which may itself be too wide."], "caution": "Some of these results are doubtful; see the notes after them.", "values": {"surface_energy_J_per_m2": 0.3, "ionisation_energy_eV": 6.26, "electron_affinity_eV": 4.82, "ionisation_energy_hse06_eV": 6.75, "electron_affinity_hse06_eV": 4.57, "gap_at_face_eV": 0.67, "filled_surface_states_above_valence_top_eV": 0.46, "empty_surface_states_below_conduction_bottom_eV": 0.32, "tensile_surface_stress_averaged_over_directions_N_per_m": 0.1, "outer_atoms_move_out_from_slab_middle_A": {"Br": 0.77}}, "structure": {"cell": {"a": 7.619, "b": 15.899, "c": 18.333, "beta": 93.95}, "sites": [["Cs", "4e", 0.2381, 0.0186, 0.4024], ["Cs", "4e", 0.2557, 0.1335, 0.9257], ["Cs", "4e", 0.2544, 0.7292, 0.3267], ["Au", "4e", 0.2443, 0.5027, 0.6706], ["Au", "4e", 0.2619, 0.688, 0.0682], ["Br", "4e", 0.0131, 0.5637, 0.7405], ["Br", "4e", 0.018, 0.0665, 0.0899], ["Br", "4e", 0.0241, 0.7025, 0.1505], ["Br", "4e", 0.069, 0.1712, 0.5677], ["Br", "4e", 0.2381, 0.2364, 0.6812], ["Br", "4e", 0.2559, 0.6601, 0.5436], ["Br", "4e", 0.262, 0.5365, 0.0926], ["Br", "4e", 0.4016, 0.1941, 0.2924], ["Br", "4e", 0.471, 0.5744, 0.7492], ["Br", "4e", 0.4741, 0.0571, 0.0982], ["Br", "4e", 0.5002, 0.6715, 0.9858]], "relaxed_in": "r²SCAN+rVV10", "starting_structure": "a measured one from the Crystallography Open Database", "slab": {"atoms": 128, "thickness_A": 31.8, "surface_cell": {"a": 7.62, "b": 18.33, "gamma": 86.0}}}, "ground_state": {"method": "r²SCAN+rVV10", "program": "dft", "energy_above_hull_meV_per_atom": 0, "magnetic_order": "none"}, "notes_on_the_results": {"notes": ["Relaxing forms new Au–Br bonds of 2.45 Å in place of severed ones.", "It moves Br atoms by up to 3.1 Å, so the values are of a face that has rearranged, and may no longer end as it was cut.", "Another cut of this face gives 0.25 J/m²."]}, "run_times": {"this_property": ["The learned potential PET-OMat, first guess at the structure, which DFT may not use (64 atoms): 11 s on 4 vCPUs (Intel Xeon).", "The learned potential PET-OMat, screening and relaxations of candidate slabs, 4 runs: from 4.0 min (at most 128 atoms, 1 face) to 13 min (at most 128 atoms, 12 faces) on 16 vCPUs, summing to 33 min.", "r²SCAN+rVV10 relaxation in a fixed cell, 11 runs (cell with vacuum): from 2.4 min (64 atoms, 3 k-points, 11 steps) to 17 min (192 atoms, 5 k-points, 7 steps) on 16 vCPUs (Intel Xeon), summing to 83 min.", "r²SCAN+rVV10 single point, 16 runs: from 32 s (64 atoms, 2 k-points, cell with vacuum) to 14 min (128 atoms, 16 k-points, cell with vacuum) on 16 vCPUs (Intel Xeon), summing to 58 min.", "r²SCAN+rVV10 single point (192 atoms, 16 k-points, cell with vacuum): 10 min on 32 vCPUs (Intel Xeon).", "r²SCAN+rVV10 single point with band energies, 6 runs: from 33 s (64 atoms, 4 k-points, bands at 1 k-point) to 16 min (192 atoms, 4 k-points, bands at 11 k-points, cell with vacuum) on 16 vCPUs (Intel Xeon), summing to 50 min.", "r²SCAN+rVV10 single point with band energies (192 atoms, 16 k-points, bands at 11 k-points, cell with vacuum): 20 min on 32 vCPUs (Intel Xeon).", "HSE06 single point with band energies (64 atoms, 4 k-points, bands at 1 k-point): 92 s on 32 vCPUs (Intel Xeon).", "HSE06 single point, 3 runs (64 atoms, cell with vacuum): from 3.9 min (2 k-points) to 7.1 min (3 k-points) on 16 vCPUs (Intel Xeon), summing to 16 min.", "Together these used 81 vCPU-hours.", "These runs were for 5 cuts of its faces together."]}}